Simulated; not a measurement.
{"formula": "BaGeB2Se6", "space_group": "P1", "property": "piezoelectric response", "method": {"name": "r²SCAN, from the Berry phases and stresses of strained cells, the Born charges and the vibrations at Γ, at 0 K", "program": "dft", "known_error": "In our tests of r²SCAN on three crystals like wurtzite, d₃₃ was 2 to 20% from the measured one, and a soft crystal's coefficients, or those whose electrons' and atoms' parts largely cancel, can be much further off."}, "notes": ["The coefficients are the independent ones of one domain, in Voigt's notation, with x along a and y in the plane of a and b. e is for a held strain, and d for a free crystal. Both change sign in the inverted crystal.", "The remaining notes are on the crystal's structure and ground state.", "The gap in r²SCAN is typically 20 to 30% too narrow, by our tests."], "values": {"largest_longitudinal_e_C_per_m2": 0.74, "largest_longitudinal_d_pC_per_N": 17.5, "largest_shear_d_pC_per_N": 34.7, "size_of_hydrostatic_d_pC_per_N": 8.1, "largest_longitudinal_g_mV_m_per_N": 163, "largest_thickness_coupling_k2_percent": 6.1, "largest_shear_thickness_coupling_k2_percent": 8.0, "largest_clamped_film_e31f_C_per_m2": 0.65, "largest_harvesting_figure_GPa": 4.0, "e_C_per_m2": {"e11": 0.13, "e12": -0.08, "e13": 0.12, "e14": 0.08, "e15": 0.08, "e16": 0.26, "e21": 0.1, "e22": -0.02, "e23": 0.02, "e24": 0.14, "e25": 0.05, "e26": -0.22, "e31": 0.07, "e32": 0.1, "e33": 0.61, "e34": 0.05, "e35": 0.22, "e36": 0.15}, "d_pC_per_N": {"d11": 2.0, "d12": -2.3, "d13": 1.6, "d14": -3.2, "d15": 3.0, "d16": 23.2, "d21": 0.6, "d22": -0.1, "d23": -0.5, "d24": 15.7, "d25": -0.1, "d26": -25.1, "d31": -1.2, "d32": -0.5, "d33": 9.7, "d34": -5.8, "d35": 9.9, "d36": 13.5}}, "structure": {"cell": {"a": 6.151, "b": 6.289, "c": 6.422, "alpha": 102.78, "beta": 98.16, "gamma": 100.88}, "sites": [["Ba", "1a", 0, 0, 0], ["Ge", "1a", 0.4555, 0.2016, 0.5928], ["B", "1a", 0.185, 0.6051, 0.4301], ["B", "1a", 0.6118, 0.4665, 0.1904], ["Se", "1a", 0.1144, 0.3165, 0.5376], ["Se", "1a", 0.3106, 0.565, 0.1492], ["Se", "1a", 0.3901, 0.8558, 0.6922], ["Se", "1a", 0.5648, 0.1526, 0.2479], ["Se", "1a", 0.7351, 0.4302, 0.8992], ["Se", "1a", 0.8817, 0.7108, 0.3939]], "relaxed_in": "r²SCAN", "starting_structure": "a guess, made by putting other elements into another crystal's structure, and relaxing or resizing it with learned potentials"}, "ground_state": {"method": "r²SCAN", "program": "dft", "energy_above_hull_meV_per_atom": 0, "magnetic_order": "none"}, "notes_on_the_results": {"notes": ["Elastic constants, with the atoms free and no field: C₁₁ = 91.6, C₁₂ = 15.4, C₁₃ = 22.3, C₂₂ = 84.8, C₂₃ = 12.8, C₃₃ = 73.4, C₄₄ = 18.3, C₅₅ = 30.1 and C₆₆ = 12.4 GPa, among others.", "The longitudinal e is largest in size along (x, y, z) = (0.39, 0.20, 0.90), at +0.74 C/m². Of that, −0.22 comes from the electrons with the atoms held, and +0.96 from the atoms' shifts, to which the vibration at 65 cm⁻¹ (74% Ba and 22% Se, by kinetic energy) gives +0.57.", "A plate's most nearly longitudinal thickness vibration has a coupling k² of up to 6.1%, with the plate's normal along (x, y, z) = (0.35, 0.11, 0.93). Along it, the static permittivity with the cell held is 13.3, and the stiffness against stretching is 71 GPa. A shear thickness vibration's k² is up to 8.0%, with the normal along (x, y, z) = (−0.10, 0.99, −0.13). Its motion is along (x, y, z) = (0.81, 0.00, −0.59), with an e of 0.30 C/m² in size and a stiffness at zero field of 9.9 GPa. The static permittivity along that normal is 11.6.", "In a film that its substrate holds in the plane, the transverse coefficient e₃₁,f, which is the charge on its faces for a stretch in the plane, is up to 0.65 C/m² in size, with the film's normal along (x, y, z) = (0.61, −0.72, 0.32). With that normal, e₃₁,f is +0.65 C/m² for a stretch along (x, y, z) = (0.76, 0.65, 0.01), against +0.16 for one across that. Of the +0.65, −0.22 comes from the electrons with the atoms held, and +0.87 from the atoms' shifts, to which the vibration at 56 cm⁻¹ (69% Ba and 25% Se, by kinetic energy) gives +0.55. The harvesting figure e₃₁,f²/ε is up to 4.0 GPa, with the normal along (x, y, z) = (0.64, −0.72, 0.27), where the film's relative permittivity is 11.8.", "In size, the largest longitudinal d is 17.5 pC/N, along (x, y, z) = (−0.67, 0.74, 0.05). The largest voltage coefficient g of a plate with electrodes on its faces, which is d over the free crystal's permittivity, both along its normal, is 163 mV m/N, along (x, y, z) = (−0.68, 0.72, 0.09). The largest shear coefficient of any cut is 34.7 pC/N in size, with the field along (x, y, z) = (0.24, −0.93, 0.30), and the shear in a plane that contains the field. The hydrostatic coefficient, which is the polarisation that an equal pressure on all sides gives, is 8.1 pC/N in size."]}, "run_times": {"this_property": ["r²SCAN DFPT Γ-point phonons, permittivity and Born charges with their ground state (10 atoms, 80 k-points, further k-points of its own for the field's response): 66 s on 16 vCPUs (AMD EPYC).", "r²SCAN single point with Berry-phase polarisation, 13 runs (10 atoms, 4×4×4 k-mesh): 18 to 51 s each on 4 vCPUs, summing to 8.1 min.", "Together these used 50 vCPU-minutes."]}}